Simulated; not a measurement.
{"formula": "TaNiPtZn", "space_group": "F-43m", "property": "relaxed structure and formation energy", "method": {"name": "r²SCAN", "program": "dft", "known_error": "On alloys and other crystals with few anions or none in our tests, it missed measured formation enthalpies by 0.05 eV per atom and volumes by 1.5% on average. Its competing phases and elements may have used any of our builds. Put on one zero, their energies agreed within 0.13 meV per atom in nine of ten, but about one magnetic run in fifty ended in another state."}, "notes": ["A learned potential took the relaxation's first steps, and DFT finished it. No distortion of lower symmetry was looked for, except any that an order of spins or orbitals brings, so the crystal may be unstable against one.", "The values with spin–orbit coupling rest on a further run, with no atom moved. All the others leave it out.", "The hull is built from a list of measured and predicted phases of these elements, in the same method. Most of those were relaxed by a learned potential and then loosely by DFT, which in a few left the potential's cell as it was.", "In our tests the cohesive energies of 22 transition metals missed by 0.4 eV per atom on average, and a compound carries its elements' errors in proportion.", "The states at the Fermi level are averaged over about 0.1 eV.", "The formation energy is relative to bcc Ta, ferromagnetic fcc Ni, fcc Pt and hcp Zn.", "Our list of phases has no other structure of this formula, so none was compared."], "values": {"formation_energy_eV_per_atom": -0.407, "energy_above_hull_meV_per_atom": 88, "cohesive_energy_eV_per_atom": 5.35, "band_gap_eV": 0.0, "states_at_fermi_level_per_eV_per_atom": 0.74, "unenhanced_sommerfeld_coefficient_mJ_per_K2_per_mol_of_atoms": 1.75, "density_g_per_cm3": 14.44, "volume_Å3_per_atom": 14.38, "magnetic_order": "none", "formation_energy_with_spin_orbit_eV_per_atom": -0.407, "band_gap_with_spin_orbit_eV": 0.0, "states_at_fermi_level_with_spin_orbit_per_eV_per_atom": 0.74, "dimensions_of_bonding": 3, "is_polar": false, "nearest_neighbours_Å": {"Ni–Zn": 2.65, "Ta–Ni": 2.65, "Ta–Pt": 2.65}, "neighbours": {"Ta": "4 Ni at 2.65 Å, 4 Pt at 2.65 Å and 6 Zn at 3.06 Å", "Ni": "4 Ta at 2.65 Å, 4 Zn at 2.65 Å and 6 Pt at 3.06 Å", "Pt": "4 Ta at 2.65 Å, 4 Zn at 2.65 Å and 6 Ni at 3.06 Å", "Zn": "4 Ni at 2.65 Å, 4 Pt at 2.65 Å and 6 Ta at 3.06 Å"}, "lowest_mixture_of_other_formulas": [{"formula": "TaNi3", "space_group": "I4/mmm", "share_of_atoms": 0.333, "formation_energy_eV_per_atom": -0.341, "structure_is_from": "the Materials Project"}, {"formula": "TaPt2Zn", "space_group": "P4/mmm", "share_of_atoms": 0.333, "formation_energy_eV_per_atom": -0.695, "structure_is_from": "Alexandria"}, {"formula": "PtZn3", "space_group": "I4/mmm", "share_of_atoms": 0.222, "formation_energy_eV_per_atom": -0.441, "structure_is_from": "the Materials Project"}, {"formula": "Ta3Pt", "space_group": "Pm-3n", "share_of_atoms": 0.111, "formation_energy_eV_per_atom": -0.46, "structure_is_by_analogy": true}], "energy_above_that_mixture_meV_per_atom": 88}, "structure": {"cell": {"a": 6.127}, "sites": [["Ta", "4a", 0, 0, 0], ["Ni", "4c", 0.25, 0.25, 0.25], ["Pt", "4d", 0.75, 0.75, 0.75], ["Zn", "4b", 0.5, 0.5, 0.5]], "relaxed_in": "r²SCAN", "before_relaxation": {"source": "a calculated one from the Open Quantum Materials Database", "space_group": "F-43m", "cell": {"a": 6.174}, "sites": [["Ta", "4a", 0, 0, 0], ["Ni", "4c", 0.25, 0.25, 0.25], ["Pt", "4d", 0.75, 0.75, 0.75], ["Zn", "4b", 0.5, 0.5, 0.5]]}}, "notes_on_the_results": {"notes": ["No lower state came from starting with parallel or opposed spins."]}, "run_times": {"relaxation_and_ground_state": ["The learned potential PET-OMat, first guess at the structure, which DFT may not use (4 atoms): 10 s on 4 vCPUs (AMD EPYC).", "r²SCAN single point, 7 runs: from 4 s (4 atoms, 8×8×8 k-mesh, light settings) to 18 s (8 atoms, 256 k-points, spin-polarised, light settings) on 4 vCPUs, summing to 77 s.", "r²SCAN relaxation, 2 runs (4 atoms): 14 s (9×9×9 k-mesh, 4 steps) and 18 s (15×15×15 k-mesh, 3 steps) on 4 vCPUs (Intel Xeon).", "r²SCAN single point with band energies (4 atoms, 9×9×9 k-mesh, bands at 132 k-points): 8 s on 4 vCPUs (AMD EPYC).", "r²SCAN single point with density of states (4 atoms, 13×13×13 k-mesh): 7 s on 4 vCPUs (AMD EPYC).", "r²SCAN+SOC single point with density of states (4 atoms, 13×13×13 k-mesh): 9 s on 16 vCPUs (Intel Xeon).", "Together these used 11 vCPU-minutes."]}}